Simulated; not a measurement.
{"formula": "Tl2CdNiF6", "space_group": "Fm-3m", "property": "orbital make-up of the electronic states", "method": {"name": "r²SCAN+U (U = 2.4 eV on Ni), with Löwdin's projections of the states", "program": "our DFT code", "known_error": "In our tests on eleven compounds of Cr to Ni, VASP's U, which acts on other orbitals than our DFT code's, gave the d states 1 to 9 points more of the valence edge, in one made the lowest empty state another band's, and moved the d states' centre up by up to 0.4 eV and the anion's p down by up to 0.6 in the five where those were compared, while another choice of orbitals often changes a share by 10 to 60% of itself."}, "notes": ["Our DFT code projects the states on free atoms' orbitals, made orthogonal by Löwdin's method, and our own script averages over energy, so counts and shares are approximate.", "A shell's centre is the mean energy of the middle 80% of its filled states, over all its element's atoms, and its marks are the means around their 10% and 90% points. Its count includes its share of the bonds, so a formally empty shell has one too.", "What a shell has below the lowest energy that is counted, as in the 2s bands of N, O and F, is left out, so its count can be short.", "In our tests against measurement (in arXiv:1505.05245 and arXiv:2007.11150), r²SCAN put the d states of Zn and Cd 1.6 to 3.2 eV too high.", "Energies are from the valence-band top, and states are counted down to −12 eV, or −17 for Tl 6s and Cd 4d. A shell may have gaps between its marks, so its centre is a mean and needn't be a level. Weight in a distant band can pull a mark far out, and the centre too.", "The U lowers the filled states of the shell that it acts on and raises the empty ones, so these figures depend on its size.", "The shares of the highest filled and the lowest empty state are means over any states that are degenerate with them. Those within 0.3 eV can differ, since a flatter band nearby can outweigh that state.", "The rest of the states lies in shells that aren't named, such as most elements' outer s, or in no orbital, as between the atoms. Most metals' empty p shells aren't projected on, so their neighbours' counts and shares take in part of that weight.", "These states are calculated without spin–orbit coupling, which would split Tl 6p.", "The remaining notes are on the crystal's structure and ground state.", "In our tests on five chlorides and bromides, the gap in r²SCAN with a U was up to 1.5 eV too narrow. We have tested no fluoride, whose gap may be several eV too narrow.", "With spin–orbit coupling a gap in r²SCAN+U is usually too narrow, so it needn't be nearer the real one than the gap without.", "r²SCAN+U can choose the wrong magnetic order, or give one to a crystal that really has none."], "values": {"filled_shells": {"Tl 6s": {"electrons_per_atom": 1.9, "centre_eV": -2.0, "lower_mark_eV": -4.4, "upper_mark_eV": -0.2}, "Tl 6p": {"electrons_per_atom": 0.5, "centre_eV": -3.08, "lower_mark_eV": -4.7, "upper_mark_eV": -1.3}, "Cd 4d": {"electrons_per_atom": 9.9, "centre_eV": -5.92, "lower_mark_eV": -6.6, "upper_mark_eV": -3.1}, "Ni 3d": {"electrons_per_atom": 8.1, "centre_eV": -1.76, "lower_mark_eV": -4.6, "upper_mark_eV": -0.3}, "F 2p": {"electrons_per_atom": 5.7, "centre_eV": -2.76, "lower_mark_eV": -4.9, "upper_mark_eV": -1.2}}, "shares_within_0.3_eV_of_the_valence_band_top_percent": {"F 2p": 40, "Ni 3d": 29, "Tl 6s": 29, "Cd 4d": 1, "Tl 6p": 1, "the rest": 1}, "shares_within_0.3_eV_of_the_conduction_band_bottom_percent": {"Tl 6p": 40, "Ni 3d": 28, "F 2p": 6, "Tl 6s": 1, "the rest": 25}, "shares_of_the_highest_filled_state_percent": {"F 2p": 40, "Tl 6s": 36, "Ni 3d": 23, "the rest": 1}, "shares_of_the_lowest_empty_state_percent": {"Tl 6p": 45, "Ni 3d": 24, "F 2p": 5, "the rest": 25}}, "structure": {"cell": {"a": 8.478}, "sites": [["Tl", "8c", 0.25, 0.25, 0.25], ["Cd", "4a", 0, 0, 0], ["Ni", "4b", 0.5, 0.5, 0.5], ["F", "24e", 0.2623, 0, 0]], "relaxed_in": "r²SCAN+U (U = 2.4 eV on Ni)", "starting_structure": "a calculated one from the Alexandria database"}, "ground_state": {"method": "r²SCAN+U", "program": "our DFT code", "energy_above_hull_meV_per_atom": 0, "magnetic_order": "antiferromagnetic"}, "run_times": {"this_property": ["Our DFT code, r²SCAN+U single point with density of states (20 atoms, 75 k-points, 700-point k-mesh for the density of states, spin-polarised): 24 s on 16 vCPUs (AMD EPYC)."]}}